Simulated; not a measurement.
{"title": "the first reaction of H• near the Si–Si back bond of (*Si)₃SiCl, on Si(111), with one Cl on each top Si atom", "sort": "an etchant's first reaction at a bond", "process": "chemical etching, by neutral molecules or atoms in a vacuum, with no ions, light or solvent", "equation": "the surface + H(g) → H (on its neighbour Si37), with none of the surface's bonds parted", "notation": "A star marks an atom that is bound to the rest of the solid, a dot a dangling bond, and (g) one molecule or atom in the gas.", "surface": "Si(111), with one Cl on each top Si atom.", "molecules": ["H, hydrogen atom"], "method": {"slab": "The slab was cut from the bulk crystal, with 3 bilayers and an H-capped back. The lowest bilayer and its H are held. For this record DFT relaxed all but the 27 held atoms of the slab's 72 (Si₅₄H₉Cl₉), in a periodic cell of 11.53 by 11.53 Å at 120° (1.15 nm²) that is 25 Å high.", "dft": "Plane-wave PAW DFT, with a cutoff of 510 eV (around which the plane waves fade out), a 2×2 mesh of k-points shifted from Γ by 0.5 and 0.5 of a step, Gaussian smearing of 0.01 eV and a dipole correction. Each gas is one molecule in a box, at the same cutoff. Structures were converged on r²SCAN+rVV10's own forces, to 0.03 eV/Å unless a doubt says otherwise, by our optimiser, in which a learned potential only chooses the next point. Each energy is then a single point with a search for lower electronic states, magnetic ones included. The values in HSE06-D3(BJ), rev-vdW-DF2 and RPBE are such single points on r²SCAN+rVV10's structures, and not those methods' own minima or saddles. RPBE has no dispersion term, so can put a state that dispersion binds, as it does a large adsorbed molecule, far too high.", "search": "Paths were searched with the potential PET-MAD (PET-MAD-S 1.6, learned from r²SCAN without spin), with D3(BJ) added. From 4 choices of reacting atoms it relaxed 80 poses with the bonds half made, tried to climb from 4 of them to saddles, and drove the bonds from 26 other starts, and found 0 paths. The choices were of these sorts: at the reacting atom; at its neighbour. One of the lowest paths was then tried in DFT. Each saddle has a negative curvature in DFT, and was followed down on both sides. A lower path, or another reaction altogether, may exist. Any barrier between the gas and the path's start wasn't searched for in DFT. Beside those counts, a second search from 24 new starts, with another learned potential, offered DFT one further path. The path that is given came from it. Paths that begin after some other reaction were refused.", "clusters": "A value “on a cluster” is the slab's in HSE06-D3(BJ), plus the named method's less HSE06-D3(BJ)'s on H13Si5, which is cut from each structure around the reacting atoms, with H on its 12 cut bonds. A gas is its own cluster. Those runs are the DFT code's, all-electron and scalar-relativistic, with the functionals in x2c-TZVPPall with added diffuse functions, and with no counterpoise correction. CCSD(T) is on restricted Hartree–Fock orbitals, with a frozen core and frozen natural orbitals, in x2c-TZVPPall, and MP2 adds the step to x2c-QZVPPall with diffuse functions, without extrapolating. Whatever the cluster leaves out, such as most of a molecule's binding by dispersion, stays the hybrid's. As a test of the cut, the change from r²SCAN+rVV10 to HSE06-D3(BJ) in the barrier differs by 0.00 eV between cluster and slab, or 1% of that value.", "zero_point_terms": "They are harmonic, from the vibrations of 6 atoms at and around the reacting bonds, with all the others held.", "warnings": "The optimiser's points go through the program's interface for dynamics, which can warn of a trajectory's energy whenever the search jumps to an unrelated structure. A real change of electronic state at a given structure shows against its single point, and is then listed as a doubt."}, "known_errors": ["For five abstractions of H from silanes and germane by H or Br atoms in the gas, whose measured activation energies are 0.03 to 0.22 eV, r²SCAN+rVV10 and HSE06-D3(BJ) gave no barrier, and CCSD(T) on r²SCAN+rVV10's paths was 67% too low, so all missed our mark. The highest step of one atom's removal didn't predict the measured activation energies of eight whole etches of Si and SiO₂, and missed our mark. Three of those, all by halogens or their atoms, had a stage for which no path to a stable product was found, and the other five were off by 0.8 eV on average (about 80%).", "In a random 44 steps with a whole barrier, a harder search from another seed moved that by a mean 0.04 eV (3%), and lowered no highest saddle by over 0.05 eV, but in two it found only a barrier 0.3 or 0.5 eV (5 or 48%) higher. Of eight with a partial or stray path, it lowered one by 1.05 eV (75% of those barriers' mean). Of 11 with no barrier, it gave a saddle in one. ", "Energies are electronic ones, extrapolated to no smearing, with no zero-point, thermal or entropy terms and no spin–orbit coupling. They hold for this slab and coverage, and the slab's size wasn't varied for this case.", "Only this bond was searched, so the etchant may react more easily at another. "], "doubts": ["Semilocal DFT spreads an unpaired electron too widely, which usually lowers a radical's barriers, and can remove them.", "Some of these results are doubtful; see the notes after them."], "reacting_bonds": {"mechanism_searched": "A search for the cleavage of just this bond found no path from the whole etchant and surface. So this one asked only for the radical's binding to either of its atoms, and the equation tells what followed. A further try then did find a path for that cleavage, which has a record of its own.", "how_the_search_began": "at its neighbour", "bonds_to_form": ["Si37–H73"]}, "outcome": "One saddle was found on the path.", "values": [{"quantity": "barrier", "definition": "The energy of the saddle less that of the path's start.", "eV": {"r²SCAN+rVV10": 0.19, "CCSD(T) on a cluster": 0.26, "HSE06-D3(BJ)": 0.24, "rev-vdW-DF2": 0.17, "RPBE": 0.37, "ωB97M-V on a cluster": 0.31}, "agreement": "The slab's 3 methods with dispersion span 0.07 eV, or 37% of r²SCAN+rVV10's value.", "zero_point_term_to_add_eV": {"r²SCAN+rVV10": 0.02}}, {"quantity": "saddle's energy from the gas", "definition": "The energy of the saddle less that of the reactants apart. It's negative where the saddle lies below the gas's level.", "eV": {"r²SCAN+rVV10": 0.13, "CCSD(T) on a cluster": 0.25, "HSE06-D3(BJ)": 0.23, "rev-vdW-DF2": 0.11, "RPBE": 0.44, "ωB97M-V on a cluster": 0.31}, "agreement": "The slab's 3 methods with dispersion agree on the sign, and span 0.12 eV, or 92% of r²SCAN+rVV10's value. RPBE, without dispersion, has the same sign as r²SCAN+rVV10.", "zero_point_term_to_add_eV": {"r²SCAN+rVV10": 0.05}}, {"quantity": "reverse barrier", "definition": "The energy of the saddle less that of the path's end.", "eV": {"r²SCAN+rVV10": 0.55, "CCSD(T) on a cluster": 0.37, "HSE06-D3(BJ)": 0.5, "rev-vdW-DF2": 0.62, "RPBE": 0.64, "ωB97M-V on a cluster": 0.47}, "agreement": "The slab's 3 methods with dispersion span 0.12 eV, or 22% of r²SCAN+rVV10's value.", "zero_point_term_to_add_eV": {"r²SCAN+rVV10": -0.08}}, {"quantity": "largest rise", "definition": "Each method's own largest rise from one state to a later one, between the reactants and the products, among the states that it calculated. In r²SCAN+rVV10 it's from the path's start to the saddle.", "eV": {"r²SCAN+rVV10": 0.19, "CCSD(T) on a cluster": 0.26, "HSE06-D3(BJ)": 0.24, "rev-vdW-DF2": 0.17, "RPBE": 0.44, "ωB97M-V on a cluster": 0.31}, "agreement": "The slab's 3 methods with dispersion span 0.07 eV, or 37% of r²SCAN+rVV10's value.", "zero_point_term_to_add_eV": {"r²SCAN+rVV10": 0.02}}, {"quantity": "adsorption energy", "definition": "The energy of the path's start less that of the reactants apart. It's negative where the gas binds, before it reacts. Only places near the reacting sites were searched.", "eV": {"r²SCAN+rVV10": -0.06, "CCSD(T) on a cluster": -0.01, "HSE06-D3(BJ)": -0.01, "rev-vdW-DF2": -0.06, "RPBE": 0.07, "ωB97M-V on a cluster": 0.0}, "agreement": "The slab's 3 methods with dispersion agree on the sign, and span 0.05 eV. RPBE, without dispersion, has the opposite sign to r²SCAN+rVV10.", "zero_point_term_to_add_eV": {"r²SCAN+rVV10": 0.03}}, {"quantity": "reaction energy", "definition": "The energy of the path's end less that of the reactants apart. It's negative where the step releases energy. The product is the minimum in which this path ends, and may not be the lowest.", "eV": {"r²SCAN+rVV10": -0.42, "CCSD(T) on a cluster": -0.12, "HSE06-D3(BJ)": -0.27, "rev-vdW-DF2": -0.51, "RPBE": -0.2, "ωB97M-V on a cluster": -0.16}, "agreement": "The slab's 3 methods with dispersion agree on the sign, and span 0.24 eV, or 57% of r²SCAN+rVV10's value. RPBE, without dispersion, has the same sign as r²SCAN+rVV10.", "zero_point_term_to_add_eV": {"r²SCAN+rVV10": 0.13}}], "rate_constants": {"about": "log₁₀ of rates in s⁻¹ over one saddle at one site, by harmonic transition-state theory. Each takes its method's energies, and r²SCAN+rVV10's quantum vibrations of the atoms that the zero-point terms cover, with those under 50 cm⁻¹ raised to that. The spread is that of the methods with dispersion. It isn't the whole error, since tunnelling, other paths, anharmonic motion and the other atoms' entropy are left out. None is given where a barrier is too low for the theory, or from a molecule that the method binds by under 3kT. They haven't been checked against measurements, and aren't rates of growth or etching.", "tables": [{"of": "From the gas over the saddle. It's for a free site and an ideal gas at 1 Torr, and holds while adsorbed molecules mostly desorb again. None is given where they would mostly fill the site.", "rates": [{"celsius": 25, "log10_per_second": {"r²SCAN+rVV10": 2.3, "CCSD(T) on a cluster": 0.3, "HSE06-D3(BJ)": 0.7, "rev-vdW-DF2": 2.7, "RPBE": -2.9, "ωB97M-V on a cluster": -0.7}, "spread_in_decades": 3.4}, {"celsius": 250, "log10_per_second": {"r²SCAN+rVV10": 3.5, "CCSD(T) on a cluster": 2.4, "HSE06-D3(BJ)": 2.6, "rev-vdW-DF2": 3.7, "RPBE": 0.5, "ωB97M-V on a cluster": 1.8}, "spread_in_decades": 1.9}, {"celsius": 600, "log10_per_second": {"r²SCAN+rVV10": 4.2, "CCSD(T) on a cluster": 3.5, "HSE06-D3(BJ)": 3.6, "rev-vdW-DF2": 4.3, "RPBE": 2.4, "ωB97M-V on a cluster": 3.1}, "spread_in_decades": 1.2}]}, {"of": "Backwards from the path's end over the saddle.", "rates": [{"celsius": 25, "log10_per_second": {"r²SCAN+rVV10": 4.7, "CCSD(T) on a cluster": 7.7, "HSE06-D3(BJ)": 5.6, "rev-vdW-DF2": 3.5, "RPBE": 3.2, "ωB97M-V on a cluster": 6.1}, "spread_in_decades": 4.2}, {"celsius": 250, "log10_per_second": {"r²SCAN+rVV10": 8.3, "CCSD(T) on a cluster": 10.0, "HSE06-D3(BJ)": 8.8, "rev-vdW-DF2": 7.6, "RPBE": 7.5, "ωB97M-V on a cluster": 9.1}, "spread_in_decades": 2.4}, {"celsius": 600, "log10_per_second": {"r²SCAN+rVV10": 10.3, "CCSD(T) on a cluster": 11.3, "HSE06-D3(BJ)": 10.6, "rev-vdW-DF2": 9.9, "RPBE": 9.8, "ωB97M-V on a cluster": 10.8}, "spread_in_decades": 1.4}]}]}, "notes": ["The first search's path had its top at +0.13 eV from the reactants apart in r²SCAN+rVV10, and a saddle at which none of the step's bonds was clearly changing. So the search was repeated from another seed. That gave a path whose saddles and end reach +0.13 eV, and whose end, which may be no minimum or may have reacted further, lies at -0.42 eV. It was less sound or not clearly better, so this record gives the first. The first's end lies at -0.42 eV."], "states": {"about": "All of these are r²SCAN+rVV10's, unless a key names another method. An atom's number is its place in the cell, and a bonded neighbour is any atom within about 1.3 times the sum of the covalent radii, which at a saddle can be a mere contact. Energies count from the surface before the step, with any arriving gas far away. An imaginary wavenumber is from DFT's curvature along a direction that the optimiser's model gave, so its size is a lower limit. Stiff vibrations are the harmonic ones above 1300 cm⁻¹, of the atoms around the reacting bonds alone. Bader's charges are left out where their basins were doubtful, and on a slab with covalent bonds between like atoms, where their signs can mislead. Löwdin's are on another scale, and are too positive by the electrons that their orbitals miss, as their mean shows. Atoms' moments are Hirshfeld's. A slab's gap and edges are those of the whole thin slab at its k-points, surface states and underside included, so they aren't the material's own. Those points omit Γ, so they can overstate even the slab's gap, and serve only to compare states. The dipole is the whole cell's, and is positive where its positive end is on top.", "in_order": [{"state": "the surface before the step", "is": "a minimum", "bonded_neighbours_Å": {"Si37": "Si50 2.35, Si46 2.35, Si49 2.35, Si31 2.36"}, "loewdin_charges_e": {"Si37": -0.03, "mean of all atoms": 0.05}, "gap_eV": {"r²SCAN+rVV10": 1.32, "HSE06-D3(BJ)": 1.75}, "band_edges_from_the_vacuum_eV": {"r²SCAN+rVV10": {"highest_filled": -6.04, "lowest_empty": -4.72}, "HSE06-D3(BJ)": {"highest_filled": -6.37, "lowest_empty": -4.61}}, "dipole_e_Å": -0.7}, {"state": "the arriving gas", "is": "an atom of H", "bonded_neighbours_Å": {"H73": "none"}, "loewdin_charges_e": {"H73": 0.0, "mean of all atoms": 0.0}, "moments_muB": {"molecule": 1.0, "H73": 1.0}}, {"state": "the path's start", "is": "a minimum", "energy_eV": -0.06, "lengths_Å": {"Si37–H73": 4.83}, "bonded_neighbours_Å": {"Si37": "Si46 2.35, Si50 2.35, Si49 2.35, Si31 2.36", "H73": "none"}, "loewdin_charges_e": {"Si37": -0.03, "H73": -0.01, "mean of all atoms": 0.05}, "moments_muB": {"cell": 1.0, "H73": 0.91}, "gap_eV": {"r²SCAN+rVV10": 1.32, "HSE06-D3(BJ)": 1.75}, "dipole_e_Å": -0.71}, {"state": "the saddle", "is": "a saddle", "energy_eV": 0.13, "lengths_Å": {"Si37–H73": 3.09}, "imaginary_wavenumber_per_cm": 308, "bonded_neighbours_Å": {"Si37": "Si46 2.36, Si50 2.36, Si49 2.36, Si31 2.39", "H73": "none"}, "loewdin_charges_e": {"Si37": -0.04, "H73": -0.04, "mean of all atoms": 0.05}, "moments_muB": {"cell": 1.0, "H73": 0.7}, "gap_eV": {"r²SCAN+rVV10": 1.32, "HSE06-D3(BJ)": 1.75}, "dipole_e_Å": -0.69}, {"state": "the path's end", "is": "a minimum", "energy_eV": -0.42, "lengths_Å": {"Si37–H73": 1.58}, "stiff_vibrations_per_cm": [1566], "bonded_neighbours_Å": {"Si37": "H73 1.58, Si46 2.36, Si50 2.36, Si49 2.37, Si31 2.51", "H73": "Si37 1.58"}, "loewdin_charges_e": {"Si37": -0.06, "H73": 0.03, "mean of all atoms": 0.05}, "moments_muB": {"cell": 1.0, "H73": 0.21, "Si31": 0.17, "Si37": 0.12}, "gap_eV": {"r²SCAN+rVV10": 0.62, "HSE06-D3(BJ)": 0.95}, "dipole_e_Å": -0.7}]}, "structures": {"about": "Positions in Å of the reacting groups and the atoms that hold them, with the vacuum along +z. The minima and saddles are r²SCAN+rVV10's. The slab is periodic in its plane, so two bonded atoms may be printed a cell apart.", "the path's start": "Si31 5.77 5.55 11.42; Si37 5.77 5.55 13.78; Si46 3.84 4.44 14.54; Si49 7.69 4.44 14.54; Si50 5.77 7.77 14.54; H73 5.76 5.56 18.61", "the saddle": "Si31 5.77 5.55 11.48; Si37 5.77 5.55 13.87; Si46 3.81 4.42 14.55; Si49 7.72 4.42 14.55; Si50 5.77 7.81 14.55; H73 5.76 5.55 16.96", "the path's end": "Si31 5.77 5.55 11.46; Si37 5.77 5.55 13.97; Si46 3.78 4.40 14.54; Si49 7.75 4.40 14.55; Si50 5.77 7.84 14.54; H73 5.77 5.55 15.55"}, "notes_on_the_results": {"doubts": ["At the saddle none of the step's own bonds is clearly forming or breaking: each is either well beyond a bond's length or little changed by the unstable mode, in which H73 moves most. So it's either a very loose saddle or that of another motion on the way, such as a group's turning. Values that rest on it are this path's, and a better path may lie lower."]}, "run_times": ["search for the step's paths with the learned potential PET-MAD and D3(BJ), 3 runs (73 atoms): 649 to 2,232 s each on 16 vCPUs (AMD EPYC, Intel Xeon).", "starts for a second search with the learned potential PET-MAD and D3(BJ), 3 runs (73 atoms): 97 to 116 s each on 8 vCPUs (AMD EPYC).", "searches for saddles and their ends with a learned potential, and not DFT, 3 runs (73 atoms): 41 to 43 s each on one shared H100.", "single points on a second search's paths with the learned potential PET-MAD and D3(BJ), 3 runs (73 atoms): 22 to 39 s each on 4 vCPUs (AMD EPYC).", "r²SCAN+rVV10 relaxation, with the learned potential PET-MAD choosing the steps, 7 runs (72 to 73 atoms): 22 to 212 s each on 16 vCPUs (AMD EPYC, Intel Xeon).", "r²SCAN+rVV10 single point, with a search for lower electronic states, 16 runs (72 to 73 atoms): 39 to 292 s each on 16 vCPUs (AMD EPYC, Intel Xeon).", "r²SCAN+rVV10 relaxation of a molecule in the DFT code, with the learned potential PET-MAD choosing the steps (1 atoms): 36 s on 8 vCPUs (AMD EPYC).", "r²SCAN+rVV10 single point of a molecule in the DFT code, with a search for lower electronic states (1 atoms): 39 s on 8 vCPUs (AMD EPYC).", "r²SCAN+rVV10 search for saddles and their ends in the DFT code, with the learned potential PET-MAD choosing the steps, 3 runs (73 atoms): 683 to 2,113 s each on 16 vCPUs (AMD EPYC).", "search for the lowest product with the learned potential PET-MAD and D3(BJ) (73 atoms): 203 s on 16 vCPUs (AMD EPYC).", "rev-vdW-DF2 single point of a molecule in the DFT code, with a search for lower electronic states (1 atoms): 11 s on 8 vCPUs (AMD EPYC).", "RPBE single point of a molecule in the DFT code, with a search for lower electronic states (1 atoms): 8 s on 8 vCPUs (AMD EPYC).", "HSE06-D3(BJ) single point of a molecule in the DFT code, with a search for lower electronic states (1 atoms): 8 s on 8 vCPUs (AMD EPYC).", "rev-vdW-DF2 single point, with a search for lower electronic states, 3 runs (72 to 73 atoms): 46 to 63 s each on 16 vCPUs (AMD EPYC, Intel Xeon).", "RPBE single point, with a search for lower electronic states, 3 runs (72 to 73 atoms): 37 to 65 s each on 16 vCPUs (AMD EPYC, Intel Xeon).", "HSE06-D3(BJ) single point, with a search for lower electronic states, 2 runs (72 to 73 atoms): 13 to 16 s each on one H200.", "HSE06-D3(BJ) single point, with a search for lower electronic states (73 atoms): 14 s on one H100.", "r²SCAN+rVV10 force constants by finite differences in the DFT code, 15 runs (72 to 73 atoms): 240 to 1,655 s each on 16 vCPUs (AMD EPYC, Intel Xeon).", "r²SCAN+rVV10 force constants by finite differences in the DFT code (1 atoms): 29 s on 8 vCPUs (AMD EPYC).", "ωB97M-V single point, with a search for lower electronic states (73 atoms): 33 s on one H200.", "rev-vdW-DF2 single points on 3 structures in the DFT code, with a search for lower electronic states, 3 runs (73 atoms): 249 to 393 s each on 16 vCPUs (AMD EPYC, Intel Xeon).", "RPBE single points on 3 structures in the DFT code, with a search for lower electronic states, 3 runs (73 atoms): 228 to 314 s each on 16 vCPUs (AMD EPYC, Intel Xeon).", "HSE06-D3(BJ) single points on 3 structures in the DFT code, with a search for lower electronic states, 2 runs (73 atoms): 49 to 50 s each on one H200.", "single points of a molecule or a capped cluster in HSE06-D3(BJ), ωB97M-V, r²SCAN+rVV10, in a triple-zeta basis, in the DFT code, 9 runs (1 to 24 atoms): 4 to 65 s each on 8 vCPUs (AMD EPYC).", "CCSD(T) of a molecule or a capped cluster in a triple-zeta basis, with MP2 in a quadruple-zeta one, in the DFT code, 5 runs (1 to 18 atoms): 3 to 607 s each on 8 vCPUs (AMD EPYC).", "search for open lines to the bond with the learned potential PET-MAD and D3(BJ) (73 atoms): 130 s on 16 vCPUs (Intel Xeon).", "r²SCAN+rVV10 search for a direct attack in the DFT code, with the learned potential PET-MAD choosing the steps, 9 runs (73 atoms): 538 to 3,021 s each on 16 vCPUs (AMD EPYC, Intel Xeon).", "first guesses at the step's saddles with the learned potential PET-MAD and D3(BJ) (73 atoms): 150 s on 16 vCPUs (AMD EPYC).", "relaxations with a learned potential, and not DFT (73 atoms): 22 s on one shared H100.", "checks of the proposed structures with the learned potential PET-MAD and D3(BJ) (73 atoms): 17 s on 8 vCPUs (AMD EPYC).", "search for an intact product with the learned potential PET-MAD and D3(BJ) (73 atoms): 275 s on 16 vCPUs (AMD EPYC).", "HSE06-D3(BJ) single points on 3 structures in the DFT code, with a search for lower electronic states (73 atoms): 46 s on one H100.", "CCSD(T) of a molecule or a capped cluster in a triple-zeta basis, with MP2 in a quadruple-zeta one, in the DFT code, 4 runs (23 to 24 atoms): 192 to 2,328 s each on 16 vCPUs (AMD EPYC, Intel Xeon)."]}